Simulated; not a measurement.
{"formula": "YRhGa3Ge", "space_group": "I4mm", "property": "Bader charges", "method": {"name": "r²SCAN, with Bader's analysis of the density", "program": "our DFT code", "known_error": "In our tests on over 100 crystals, our DFT code's and VASP's mean charges of an element differed by 0.01 e in the median, and by about 0.3 e at most, in perchlorates, where our DFT code's match a calculation with all the electrons."}, "notes": ["Sites are numbered by element in the order of the structure's list, and are given only where an element's atoms differ by 0.05 e or more.", "A Bader charge is not an oxidation state: in a salt it's usually smaller, and in an alloy it also counts how the atoms share the space.", "Our own script averages the atoms' charges, and gives any maximum of the density on a bond between two like atoms of a non-metal or metalloid to those atoms.", "Electrons between the atoms, as in an electride, count as an atom's unless the density has a maximum there."], "structure": {"cell": {"a": 4.25, "c": 24.384}, "sites": [["Y", "2a", 0, 0, 0], ["Y", "2a", 0, 0, 0.2917], ["Rh", "2a", 0, 0, 0.1408], ["Rh", "2a", 0, 0, 0.8617], ["Ga", "4b", 0, 0.5, 0.0863], ["Ga", "4b", 0, 0.5, 0.196], ["Ga", "4b", 0, 0.5, 0.4071], ["Ge", "2a", 0, 0, 0.4984], ["Ge", "2a", 0, 0, 0.7653]], "relaxed_in": "r²SCAN", "starting_structure": "a calculated one, made by putting other elements into a structure from the Materials Project or the Crystallography Open Database and relaxing it with the learned potential PET-OMat"}, "values": {"mean_charges_e": {"Y": 1.64, "Rh": -1.17, "Ga": 0.14, "Ge": -0.88}, "charges_of_unlike_sites_e": {"Y1": 1.56, "Y2": 1.73, "Rh1": -1.1, "Rh2": -1.24, "Ga1": 0.09, "Ga2": 0.2, "Ga3": 0.12, "Ge1": -0.94, "Ge2": -0.83}, "mean_basin_volumes_Å3": {"Y": 15.7, "Rh": 21.0, "Ga": 16.8, "Ge": 23.0}}, "ground_state": {"method": "r²SCAN", "program": "our DFT code", "energy_above_hull_meV_per_atom": 56, "magnetic_order": "none"}, "run_times": {"this_property": ["Our DFT code, r²SCAN single point with Bader charges (12 atoms, 400 k-points): 50 s on 4 vCPUs (AMD EPYC)."]}}